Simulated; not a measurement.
{"formula": "Bi4SeS2", "space_group": "R-3m", "property": "band gap", "method": {"name": "HSE06, without phonons or spin–orbit coupling, but for the values that name the coupling", "program": "dft", "known_error": "In our tests HSE06 closed several narrow gaps, of up to 0.3 eV, and an optical one of 0.75 eV. A zero can also be false where the real crystal has a lower symmetry."}, "notes": ["The calculation keeps the crystal's symmetry, so it could miss a gap that needs orbitals or charges to order, or atoms to pair."], "values": {"band_gap_eV": 0.0, "band_gap_with_spin_orbit_eV": 0.0}, "structure": {"cell": {"a": 4.207, "c": 39.907}, "sites": [["Bi", "6c", 0, 0, 0.1447], ["Bi", "6c", 0, 0, 0.2862], ["Se", "3a", 0, 0, 0], ["S", "6c", 0, 0, 0.4143]], "relaxed_in": "r²SCAN+rVV10", "starting_structure": "a calculated one, made by putting other elements into a structure from the Materials Project or the Crystallography Open Database and relaxing it with the learned potential PET-OMat"}, "ground_state": {"method": "r²SCAN+rVV10", "program": "dft", "energy_above_hull_meV_per_atom": 42, "band_gap_eV": 0.0, "band_gap_with_spin_orbit_eV": 0.0, "magnetic_order": "none"}, "notes_on_the_results": {"notes": ["The valence and conduction bands overlap, by at least 0.15 eV.", "When HSE06 is made self-consistent with spin–orbit coupling, any gap is still under 0.05 eV."]}, "run_times": {"this_property": ["HSE06 single point with band energies (7 atoms, 100 k-points, bands at 6 k-points): 23 s on 16 vCPUs (AMD EPYC).", "HSE06+SOC single point with band energies (7 atoms, 100 k-points, bands at 4 k-points): 88 min on 16 vCPUs (AMD EPYC).", "Together these used 23 vCPU-hours."]}}